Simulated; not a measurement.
{"formula": "BaCa3Br8", "space_group": "R-3m", "property": "electric field gradients and quadrupole couplings", "method": {"name": "r²SCAN+rVV10", "program": "dft", "known_error": "In our tests on 74 crystals, 83 quadrupole couplings of various elements lay typically 10% from the measured ones, and within 25% four times in five, though small ones can be far off."}, "notes": ["The gradients are for atoms at rest. Vzz is the tensor's principal value of largest size. A coupling is the size of eQVzz/h, for the isotope's tabulated quadrupole moment Q (Stone, IAEA, INDC(NDS)-0833, 2021). A site's number counts its element's sites in the structure's order.", "The remaining notes are on the crystal's structure and ground state.", "The gap of a halide in r²SCAN+rVV10 is typically 25 to 35% too narrow, by our tests."], "structure": {"cell": {"a": 8.888, "c": 18.069}, "sites": [["Ba", "3a", 0, 0, 0], ["Ca", "9e", 0.5, 0, 0], ["Br", "6c", 0, 0, 0.248], ["Br", "18h", 0.1526, 0.8474, 0.5829]], "relaxed_in": "r²SCAN+rVV10", "starting_structure": "a calculated one from the Alexandria database"}, "values": {"sites": {"Ba": {"Vzz_1e21_V_per_m2": 7.45, "asymmetry": 0.0, "isotope": "137Ba", "quadrupole_coupling_size_MHz": 42.5, "highest_NQR_line_MHz": 21.3}, "Ca": {"Vzz_1e21_V_per_m2": 1.66, "asymmetry": 0.38, "isotope": "43Ca", "quadrupole_coupling_size_MHz": 1.63, "highest_NQR_line_MHz": 0.345}, "Br1": {"Vzz_1e21_V_per_m2": -4.91, "asymmetry": 0.0, "Vzz_axis": "along c", "isotope": "79Br", "quadrupole_coupling_size_MHz": 36.7, "highest_NQR_line_MHz": 18.3}, "Br2": {"Vzz_1e21_V_per_m2": 5.22, "asymmetry": 0.49, "Vzz_axis": "at right angles to c", "isotope": "79Br", "quadrupole_coupling_size_MHz": 39.0, "highest_NQR_line_MHz": 20.3}}}, "ground_state": {"method": "r²SCAN+rVV10", "program": "dft", "energy_above_hull_meV_per_atom": 55, "magnetic_order": "none"}, "notes_on_the_results": {"notes": ["By Löwdin's projections, Br1's p orbital along the axis of Vzz holds 1.86 electrons, and the two across it 1.83 each on average; Br2's p orbital along the axis of Vzz holds 1.81 electrons, and the two across it 1.83 each on average. These counts move charge from anions to cations, so they compare only between sites with like neighbours, and to about 0.03 electron. In our tests an imbalance of under 0.2 electron followed the gradient poorly."]}, "run_times": {"this_property": ["r²SCAN+rVV10 single point with electric field gradients (12 atoms, 98 k-points): 36 s on 4 vCPUs (Intel Xeon).", "r²SCAN+rVV10 single point (12 atoms, 98 k-points): 26 s on 4 vCPUs (Intel Xeon).", "Together these used 4.1 vCPU-minutes."]}}